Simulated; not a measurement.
{"formula": "CaGa2O4", "space_group": "Pna2_1", "property": "surface energy and band edges", "of": {"face": "(1 1 0)", "termination": "half a plane of O, with 2 O at 0.29 Å and Ga at 0.56 Å beneath it as cut"}, "method": {"name": "r²SCAN on a slab, with HSE06 for the band edges that are marked so", "program": "dft", "known_error": "In our tests on ten faces, ionisation energies were on average 0.4 eV off in HSE06 and 0.8 in r²SCAN, and up to 1.1 and 1.7 too low (MgO), and seven faces' affinities 0.3 and 0.4 eV off on average, and up to 0.9 and 1.2; the surface energy is untested."}, "notes": ["Those differ slightly, which adds to the error of any difference between the runs, and can by itself fail a check.", "The cut parts groups that share a corner in the crystal, and leaves the bridging O on only one of them. Such a face may bond again in a way that wasn't found, and lie much lower.", "The band edges are the crystal's own, and leave out the face's states in the gap.", "The cut leaves half of one plane on each side, and a face that ends in a whole plane can have very different values.", "The slab is bare and stoichiometric. A learned potential (PET-OMat) chose its cut and starting positions, from which r²SCAN relaxed it, with its middle held. A reconstruction may have been missed.", "The remaining notes are on the crystal's structure and ground state.", "The gap in r²SCAN is typically 20 to 30% too narrow, by our tests."], "caution": "Some of these results are doubtful; see the notes after them.", "values": {"surface_energy_J_per_m2": 0.93, "ionisation_energy_eV": 7.01, "electron_affinity_eV": 3.24, "ionisation_energy_hse06_eV": 7.78, "electron_affinity_hse06_eV": 2.91, "gap_at_face_eV": 2.82, "filled_surface_states_above_valence_top_eV": 0.95, "tensile_surface_stress_averaged_over_directions_N_per_m": 0.5, "outer_atoms_move_out_from_slab_middle_A": {"O": -0.19}}, "structure": {"cell": {"a": 10.329, "b": 7.727, "c": 9.133}, "sites": [["Ca", "4a", 0.1144, 0.0027, 0], ["Ca", "4a", 0.1796, 0.4933, 0.0482], ["Ga", "4a", 0.094, 0.6853, 0.6717], ["Ga", "4a", 0.1166, 0.2838, 0.6729], ["Ga", "4a", 0.129, 0.6917, 0.3448], ["Ga", "4a", 0.1517, 0.2399, 0.3458], ["O", "4a", 0.0314, 0.4764, 0.6081], ["O", "4a", 0.0423, 0.2404, 0.8529], ["O", "4a", 0.047, 0.1729, 0.1944], ["O", "4a", 0.0921, 0.1338, 0.5157], ["O", "4a", 0.1798, 0.6578, 0.8443], ["O", "4a", 0.1974, 0.4706, 0.3193], ["O", "4a", 0.2058, 0.7455, 0.5223], ["O", "4a", 0.2037, 0.7946, 0.1789]], "relaxed_in": "r²SCAN", "starting_structure": "a measured one from the Crystallography Open Database", "slab": {"atoms": 168, "thickness_A": 18.6, "surface_cell": {"a": 9.13, "b": 12.9, "gamma": 90.0}}}, "ground_state": {"method": "r²SCAN", "program": "dft", "energy_above_hull_meV_per_atom": 0, "magnetic_order": "none"}, "notes_on_the_results": {"notes": ["Relaxing forms new Ga–O bonds of 1.94 Å in place of severed ones.", "It moves O atoms by up to 1.3 Å, so the values are of a face that has rearranged, and may no longer end as it was cut.", "The cut breaks 10.2 Ca–O (2.26 to 2.63 Å) and 3.4 Ga–O (1.85 to 1.88 Å) bonds per nm², besides 1.7 Ca–O (3.10 Å) contacts, for the two new faces together."]}, "run_times": {"this_property": ["The learned potential PET-OMat, first guess at the structure, which DFT may not use (56 atoms): 13 s on 4 vCPUs (Intel Xeon).", "The learned potential PET-OMat, screening and relaxations of candidate slabs, 5 runs: from 1.8 min (at most 128 atoms, 1 face) to 8.8 min (at most 128 atoms, 6 faces) on 16 vCPUs, summing to 27 min.", "r²SCAN relaxation in a fixed cell, 10 runs (cell with vacuum): from 24 s (56 atoms, 6 k-points, 5 steps) to 3.4 min (168 atoms, 4 k-points, 9 steps) on 16 vCPUs (AMD EPYC), summing to 18 min.", "r²SCAN single point, 20 runs: from 18 s (56 atoms, 24 k-points) to 13 min (168 atoms, 42 k-points, cell with vacuum) on 16 vCPUs (AMD EPYC), summing to 45 min.", "r²SCAN single point, 2 runs (56 atoms): 40 s (4 k-points, cell with vacuum) and 41 s (18 k-points) on 4 vCPUs (AMD EPYC).", "r²SCAN single point with band energies, 5 runs (cell with vacuum): from 3.3 min (112 atoms, 9 k-points, bands at 17 k-points) to 6.3 min (168 atoms, 6 k-points, bands at 12 k-points) on 16 vCPUs (AMD EPYC), summing to 24 min.", "r²SCAN single point with band energies, 2 runs (56 atoms, bands at 1 k-point): 31 s (8 k-points) and 41 s (12 k-points) on 4 vCPUs (AMD EPYC).", "HSE06 single point (56 atoms, 8 k-points): 54 s on 32 vCPUs (Intel Xeon).", "HSE06 single point, 2 runs (56 atoms, 4 k-points, cell with vacuum): 19 to 20 min each on 16 vCPUs (AMD EPYC).", "HSE06 single point (112 atoms, 2 k-points, cell with vacuum): 1.9 h on 32 vCPUs (AMD EPYC).", "Together these used 103 vCPU-hours.", "These runs were for 7 cuts of its faces together."]}}